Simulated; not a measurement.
{"formula": "CrAs", "space_group": "P6_3/mmc", "property": "the elastic constants, and the bulk, shear and Young's moduli", "method": {"name": "small strains, starting from the crystal as relaxed in LAK", "program": "VASP 6.6.1", "run_in": "LAK", "as_run": ["VASP strained the relaxed crystal, in LAK."], "in_general": "The cell is strained slightly along each independent direction, its atoms are relaxed, and the elastic constants are read from the stresses, in the ground state's own method and magnetic order. The moduli are Hill's means for a dense polycrystal at 0 K. They say how a perfect crystal gives at first, and nothing of when it yields or breaks. Our DFT code, VASP or ABINIT gives the forces and stresses, and our own scripts fit the constants to them. Outside our DFT code they also relax the atoms, and they correct VASP's stress for its cutoff."}, "notes": ["VASP strained the relaxed crystal, in LAK."], "values": {"bulk_modulus_in_GPa": 94, "shear_modulus_in_GPa": 67, "Young's_modulus_in_GPa": 163}, "structure": {"cell": {"a": 3.809, "c": 5.565}, "sites": [["Cr", "2a", 0, 0, 0], ["As", "2c", "1/3", "2/3", 0.25]], "relaxed_in": "LAK", "starting_structure": "a measured one from the Crystallography Open Database"}, "notes_on_the_results": {"notes": ["Elastic constants in GPa (atoms relaxed under strains of about 2%, x along a and y in the plane of a and b, averaged over magnetic domains): C₁₁ = 175, C₁₂ = 60.3, C₁₃ = 60.5, C₃₃ = 140, C₄₄ = 95.1.", "A polycrystal, by Hill's mean: bulk modulus 94.3 GPa, shear modulus 67.1 GPa, Young's modulus 163 GPa, Poisson's ratio 0.21."]}, "run_times": {"this_calculation": ["The learned potential PET-OMat, finite-difference Hessian to precondition DFT's relaxation, 7 runs (8 atoms): 9 s each on 4 vCPUs (AMD EPYC), summing to 63 s.", "VASP, LAK relaxation in a fixed cell for the elastic constants, 7 runs (8 atoms, 2,376 k-points, spin-polarised): from 64 min (3 steps) to 4.6 h (8 steps) on 32 vCPUs (AMD EPYC), summing to 20 h.", "Together these used 649 vCPU-hours."]}}